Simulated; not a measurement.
{"formula": "Ir2TaSi", "space_group": "Cmcm", "property": "relaxed structure and formation energy", "method": {"name": "r²SCAN", "program": "our DFT code", "known_error": "On alloys and other crystals with few anions or none in our tests, it missed measured formation enthalpies by 0.05 eV per atom and volumes by 1.5% on average. Its competing phases and elements may have used any of our builds. Put on one zero, their energies agreed within 0.13 meV per atom in nine of ten, but about one magnetic run in fifty ended in another state."}, "notes": ["A learned potential took the relaxation's first steps, and DFT finished it. No distortion of lower symmetry was looked for, except any that an order of spins or orbitals brings, so the crystal may be unstable against one.", "The values with spin–orbit coupling rest on a further run, with no atom moved. All the others leave it out. In our tests on six compounds, our DFT code and VASP differed by 0.01 eV per atom on average in the coupling's effect on the formation energy.", "The hull is built from a list of measured and predicted phases of these elements, in the same method. Most of those were relaxed by a learned potential and then loosely by DFT, which in a few left the potential's cell as it was.", "In our tests the cohesive energies of 22 transition metals missed by 0.4 eV per atom on average, and a compound carries its elements' errors in proportion.", "The states at the Fermi level are averaged over about 0.1 eV.", "The formation energy is relative to fcc Ir, bcc Ta and diamond Si.", "Our list of phases has no other structure of this formula, so none was compared."], "values": {"formation_energy_eV_per_atom": -0.743, "energy_above_hull_meV_per_atom": 69, "cohesive_energy_eV_per_atom": 7.46, "band_gap_eV": 0.0, "states_at_fermi_level_per_eV_per_atom": 0.35, "unenhanced_sommerfeld_coefficient_mJ_per_K2_per_mol_of_atoms": 0.82, "density_g_per_cm3": 16.76, "volume_Å3_per_atom": 14.7, "magnetic_order": "none", "formation_energy_with_spin_orbit_eV_per_atom": -0.729, "band_gap_with_spin_orbit_eV": 0.0, "states_at_fermi_level_with_spin_orbit_per_eV_per_atom": 0.37, "dimensions_of_bonding": 3, "is_polar": false, "nearest_neighbours_Å": {"Ir–Si": 2.37, "Ta–Si": 2.64}, "neighbours": {"Ir": "3 Si (1 at 2.37 and 2 at 2.46 Å), 4 Ir (1 at 2.65, 1 at 2.81 and 2 at 2.86 Å) and 5 Ta (2 at 2.82, 2 at 2.95 and 1 at 3.19 Å) [distorted cuboctahedron]", "Ta": "3 Si (1 at 2.64 and 2 at 2.76 Å), 10 Ir (4 at 2.82, 4 at 2.95 and 2 at 3.19 Å) and 2 Ta at 3.56 Å", "Si": "6 Ir (2 at 2.37 and 4 at 2.46 Å) and 3 Ta (1 at 2.64 and 2 at 2.76 Å)"}, "shortest_distances_of_other_pairs_Å": {"Si–Si": 3.7}, "lowest_mixture_of_other_formulas": [{"formula": "TaIrSi", "space_group": "Pnma", "share_of_atoms": 0.5, "formation_energy_eV_per_atom": -0.88, "structure_is_from": "the Materials Project"}, {"formula": "TaIr3", "space_group": "Pm-3m", "share_of_atoms": 0.333, "formation_energy_eV_per_atom": -0.751, "structure_is_from": "the Materials Project"}, {"formula": "IrSi", "space_group": "Pnma", "share_of_atoms": 0.167, "formation_energy_eV_per_atom": -0.731, "structure_is_from": "the Materials Project"}], "energy_above_that_mixture_meV_per_atom": 69}, "structure": {"cell": {"a": 3.696, "b": 9.38, "c": 6.786}, "sites": [["Ir", "8f", 0, 0.1376, 0.0433], ["Ta", "4c", 0, 0.4428, 0.25], ["Si", "4c", 0, 0.7244, 0.25]], "relaxed_in": "r²SCAN", "before_relaxation": {"source": "a calculated one from the Alexandria database", "space_group": "Cmcm", "cell": {"a": 3.717, "b": 9.449, "c": 6.832}, "sites": [["Ir", "8f", 0, 0.1372, 0.0431], ["Ta", "4c", 0, 0.4434, 0.25], ["Si", "4c", 0, 0.7246, 0.25]]}}, "notes_on_the_results": {"notes": ["No lower state came from starting with parallel spins."]}, "run_times": {"relaxation_and_ground_state": ["The learned potential PET-MAD, first guess at the structure, which DFT may not use (8 atoms): 16 s on 4 vCPUs (AMD EPYC).", "Our DFT code, r²SCAN single point, 5 runs (8 atoms): from 9 s (288 k-points, light settings) to 20 s (800 k-points) on 4 vCPUs (AMD EPYC), summing to 73 s.", "Our DFT code, r²SCAN relaxation (8 atoms, 320 k-points, 6 steps): 8 s on 16 vCPUs (AMD EPYC).", "Our DFT code, r²SCAN single point with band energies (8 atoms, 432 k-points, bands at 327 k-points): 9 s on 16 vCPUs (AMD EPYC).", "Our DFT code, r²SCAN single point with density of states (8 atoms, 162 k-points, 1,296-point k-mesh for the density of states): 12 s on 4 vCPUs (AMD EPYC).", "Our DFT code, r²SCAN+SOC single point with density of states (8 atoms, 162 k-points, 1,296-point k-mesh for the density of states): 23 s on 16 vCPUs (AMD EPYC).", "Together these used 17 vCPU-minutes."]}}